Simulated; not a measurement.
{"formula": "FeSeS", "space_group": "Pmn2_1", "property": "relaxed structure and formation energy", "method": {"name": "r²SCAN", "program": "dft", "known_error": "On compounds other than oxides and halides in our tests, it missed measured formation enthalpies by 0.06 eV per atom and volumes by 1.6% on average. Its competing phases and elements may have used any of our builds. Put on one zero, their energies agreed within 0.13 meV per atom in nine of ten, but about one magnetic run in fifty ended in another state."}, "notes": ["A learned potential took the relaxation's first steps, and DFT finished it. No distortion of lower symmetry was looked for, except any that an order of spins or orbitals brings, so the crystal may be unstable against one.", "The hull is built from a list of measured and predicted phases of these elements, in the same method. Most of those were relaxed by a learned potential and then loosely by DFT, which in a few left the potential's cell as it was.", "In our tests the cohesive energies of 22 transition metals missed by 0.4 eV per atom on average, and a compound carries its elements' errors in proportion."], "structure": {"cell": {"a": 3.482, "b": 4.615, "c": 5.583}, "sites": [["Fe", "2a", 0, 0.2353, 0], ["Se", "2a", 0, 0.4583, 0.3757], ["S", "2a", 0, 0.0419, 0.6297]], "relaxed_in": "r²SCAN", "before_relaxation": {"source": "a calculated one from the Open Quantum Materials Database", "space_group": "Pmn2_1", "cell": {"a": 3.467, "b": 4.629, "c": 5.587}, "sites": [["Fe", "2a", 0, 0.2337, 0], ["Se", "2a", 0, 0.4619, 0.3741], ["S", "2a", 0, 0.0371, 0.6328]]}}, "values": {"formation_energy_eV_per_atom": -0.386, "energy_above_hull_meV_per_atom": 33, "cohesive_energy_eV_per_atom": 3.77, "band_gap_eV": 1.0, "gap_is_direct": false, "least_direct_gap_eV": 1.42, "density_g_per_cm3": 6.18, "volume_Å3_per_atom": 14.95, "magnetic_order": "none", "dimensions_of_bonding": 3, "is_polar": true, "nearest_neighbours_Å": {"Fe–S": 2.25, "Fe–Se": 2.34}, "neighbours": {"Fe": "3 S (1 at 2.25 and 2 at 2.28 Å) and 3 Se (1 at 2.34 and 2 at 2.35 Å) [FeS₃Se₃ octahedron, angles 82 to 100°]", "Se": "3 Fe (1 at 2.34 and 2 at 2.35 Å) and 1 S at 2.39 Å", "S": "3 Fe (1 at 2.25 and 2 at 2.28 Å) and 1 Se at 2.39 Å"}, "shortest_distances_of_other_pairs_Å": {"Fe–Fe": 3.48}, "lowest_mixture_of_other_formulas": [{"formula": "FeS2", "space_group": "Pnnm", "share_of_atoms": 0.5, "formation_energy_eV_per_atom": -0.518, "structure_is_from": "the Materials Project"}, {"formula": "Fe4Se5", "space_group": "P4/n", "share_of_atoms": 0.375, "formation_energy_eV_per_atom": -0.429, "structure_is_from": "our own calculations"}, {"formula": "Se", "share_of_atoms": 0.125}], "energy_above_that_mixture_meV_per_atom": 33}, "notes_on_the_results": {"notes": ["Through its 3 S, Fe shares corners with 6 Fe (Fe–S–Fe 100 to 121°). That count leaves out Se.", "The formation energy is relative to ferromagnetic bcc Fe, trigonal Se and orthorhombic S₈.", "Another structure of this formula, one from Alexandria in space group P2_1/c, lies 7 meV per atom below the crystal. That structure has a formation energy of −0.393 eV per atom and 14.9 Å³ per atom, and is listed with 12 atoms in its primitive cell. On its own mesh of k-points, that structure's gap is 1.1 eV in r²SCAN.", "The FeS₂ in the mixture lies 11 meV per atom below its usual form, which is in space group Pa-3 (COD 7700358).", "This is the lowest state found from six collinear starts. With the two compared states relaxed and with the full k-points, the best magnetic state is antiferromagnetic, with moments of up to 3.2 μB, and lies 188 meV per Fe higher.", "The band gap is indirect, from a point near k = (0, 0.4, 0) to the zone-boundary point k = (0.5, 0, 0.5). The least direct gap lies at a point near k = (0.15, 0.45, 0). Here k is in the reciprocal axes of the conventional cell.", "At its size, the gap in r²SCAN is typically 20 to 40% too narrow, by our tests, and can be under half the real one."]}, "run_times": {"relaxation_and_ground_state": ["The learned potential PET-OMat, first guess at the structure, which DFT may not use (6 atoms): 11 s on 4 vCPUs (Intel Xeon).", "r²SCAN single point, 8 runs: from 5 s (6 atoms, 72 k-points, light settings) to 21 s (6 atoms, 320 k-points, spin-polarised, light settings) on 4 vCPUs (AMD EPYC), summing to 2.0 min.", "r²SCAN single point, 2 runs (spin-polarised): 15 s (12 atoms, 160 k-points, light settings) and 20 s (6 atoms, 840 k-points) on 16 vCPUs.", "r²SCAN relaxation (6 atoms, 96 k-points, 6 steps): 11 s on 4 vCPUs (AMD EPYC).", "r²SCAN relaxation (6 atoms, 360 k-points, spin-polarised, 8 steps): 25 s on 16 vCPUs (AMD EPYC).", "r²SCAN single point with band energies, 5 runs (6 atoms, 96 k-points): from 5 s (bands at 25 k-points) to 11 s (bands at 144 k-points) on 4 vCPUs (AMD EPYC), summing to 39 s.", "Together these used 28 vCPU-minutes."]}}